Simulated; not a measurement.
{"formula": "Ge3AsTe6", "space_group": "P2_1/m", "property": "one free layer's structure and bands, and the energy to peel it off the crystal", "method": {"name": "r²SCAN+rVV10", "program": "dft", "known_error": "In our tests its exfoliation energies lay within the wide scatter of measurements for three crystals and 35% under the one measurement for a fourth, and of gapless layers only graphene has been compared, whose work function it put 0.3 eV too low."}, "notes": ["The layer's values leave out spin–orbit coupling.", "The layer was relaxed with about 14 Å of vacuum between its images, keeping its symmetry, and wasn't tested for distortions or unstable vibrations. Its cell is converged to about 0.3% by its stress, with any steps made between relaxations in fixed cells.", "The space group and the ground state are the bulk crystal's, as are the sizes of the errors in the later notes, though their warnings about the method hold for the layer too."], "caution": "Some of these results are doubtful; see the notes after them.", "structure": {"free_layer": {"layer_group_in_its_standard_setting": "p2_1/m11", "cell": {"a": 3.981, "b": 12.597, "gamma": 90.0}, "columns": ["element", "x", "y", "height_Å"], "atoms": [["Ge", 0.25, 0.6641, -3.833], ["Ge", 0.75, 0.3947, -2.61], ["Ge", 0.75, 0.8925, -0.861], ["Ge", 0.25, 0.1075, 0.861], ["Ge", 0.25, 0.6053, 2.61], ["Ge", 0.75, 0.3359, 3.833], ["As", 0.25, 0.3842, -6.007], ["As", 0.75, 0.6158, 6.007], ["Te", 0.75, 0.5218, -5.415], ["Te", 0.25, 0.2692, -3.83], ["Te", 0.75, 0.8062, -3.602], ["Te", 0.25, 0.0252, -1.796], ["Te", 0.25, 0.5636, -1.487], ["Te", 0.75, 0.2635, -0.335], ["Te", 0.25, 0.7365, 0.335], ["Te", 0.75, 0.4364, 1.487], ["Te", 0.75, 0.9748, 1.796], ["Te", 0.25, 0.1938, 3.602], ["Te", 0.75, 0.7308, 3.83], ["Te", 0.25, 0.4782, 5.415]], "relaxed_in": "r²SCAN+rVV10"}, "bulk_crystal": {"cell": {"a": 12.673, "b": 4.062, "c": 12.809, "beta": 118.83}, "sites": [["Ge", "2e", 0.0041, 0.25, 0.3409], ["Ge", "2e", 0.3544, 0.25, 0.9299], ["Ge", "2e", 0.7908, 0.25, 0.7671], ["As", "2e", 0.3751, 0.25, 0.5337], ["Te", "2e", 0.0022, 0.25, 0.131], ["Te", "2e", 0.149, 0.25, 0.689], ["Te", "2e", 0.3912, 0.25, 0.3354], ["Te", "2e", 0.5564, 0.25, 0.159], ["Te", "2e", 0.749, 0.25, 0.9707], ["Te", "2e", 0.7886, 0.25, 0.5287]], "relaxed_in": "r²SCAN+rVV10", "starting_structure": "a calculated one from the Alexandria database"}}, "values": {"exfoliation_energy_meV_per_Å2": 28.7, "exfoliation_energy_meV_per_atom": 74, "layer_band_gap_eV": 0.0, "layer_states_at_fermi_level_per_eV_per_atom": 0.43, "layer_work_function_eV": 4.67, "layer_magnetic_order": "none", "layer_thickness_between_outermost_nuclei_Å": 12.01, "layer_strain_when_freed_percent": {"least": -2.0, "greatest": -0.6}, "layer_spacing_in_the_crystal_Å": 11.22, "shortest_contact_between_layers_Å": 3.3}, "ground_state": {"method": "r²SCAN+rVV10", "program": "dft", "energy_above_hull_meV_per_atom": 81, "magnetic_order": "none"}, "notes_on_the_results": {"notes": ["The shortest contact between the crystal's layers is As–Te, which may be partly a chemical bond, unlike those in the van der Waals crystals of our tests.", "The remaining notes are on the crystal's structure and ground state.", "Another structure of this formula, one from our own calculations in space group R3, lies 69 meV per atom below the crystal."]}, "run_times": {"this_property": ["r²SCAN+rVV10 single point, 8 runs (20 atoms): from 32 s (70 k-points, cell with vacuum) to 73 s (420 k-points) on 16 vCPUs (AMD EPYC), summing to 6.7 min.", "r²SCAN+rVV10 relaxation in a fixed cell, 4 runs (20 atoms, 70 k-points, cell with vacuum): from 67 s (7 steps) to 88 s (8 steps) on 16 vCPUs (AMD EPYC), summing to 5.0 min.", "r²SCAN+rVV10 single point with band energies (20 atoms, 70 k-points, bands at 73 k-points, cell with vacuum): 70 s on 16 vCPUs (AMD EPYC).", "Together these used 3.4 vCPU-hours."]}}